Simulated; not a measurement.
{"formula": "NaPdNp2S4", "space_group": "Cmcm", "property": "electric field gradients and quadrupole couplings", "method": {"name": "r²SCAN", "program": "dft", "known_error": "In our tests on 74 crystals, none a known magnet or with a U, 83 quadrupole couplings lay typically 10% from the measured ones, but small ones can be far off, and in four salts with nearly degenerate d orbitals Fe's Mössbauer splittings were mostly 1.6 to 3 times too large."}, "notes": ["The gradients are for atoms at rest. Vzz is the tensor's principal value of largest size. A coupling is the size of eQVzz/h, for the isotope's tabulated quadrupole moment Q (Stone, IAEA, INDC(NDS)-0833, 2021). A site's number counts its element's sites in the structure's order.", "Spin–orbit coupling is left out, which can move the gradients at and beside Np. In our tests it moved some heavy elements' by next to nothing, and Bi's in Bi₂Se₃ by over half.", "The gradients are those of the magnetic state, whose order, uneven filling of the orbitals or slight distortion can give a site a gradient or an asymmetry that the structure's symmetry forbids. Where it makes a site's atoms differ, the largest is given. An NQR line leaves out the hyperfine field of that order, which would split it.", "The remaining notes are on the crystal's structure and ground state.", "A partly filled 5f shell has several states in r²SCAN, and a calculation can end in one that is up to 0.1 eV per atom above the lowest, with another gap and another ranking of the magnetic orders. In our tests, r²SCAN's volumes for metals with moments on uranium, plutonium or americium ran from 6% too small to 15% too large.", "The ground state's moments on neptunium are the spins alone, without the orbital moments that spin–orbit coupling brings. The real moments on neptunium, and their order, may be quite different, and in many such metals they vanish.", "DFT can miss strong correlation in the 5f bands of neptunium, so the real states at the Fermi level may be quite different.", "r²SCAN can give a metal moments that are too large, or that the real one lacks, and can choose the wrong order."], "caution": "Some of these results are doubtful; see the notes after them.", "structure": {"cell": {"a": 4.016, "b": 13.215, "c": 13.818}, "sites": [["Na", "4c", 0, 0.1123, 0.25], ["Pd", "4c", 0, 0.8403, 0.25], ["Np", "8f", 0, 0.3665, 0.069], ["S", "4a", 0, 0, 0], ["S", "4c", 0, 0.448, 0.25], ["S", "8f", 0, 0.2712, 0.6089]], "relaxed_in": "r²SCAN", "starting_structure": "a calculated one from the Alexandria database"}, "values": {"sites": {"Na": {"Vzz_1e21_V_per_m2": 0.41, "asymmetry": 0.2, "Vzz_axis": "along c", "isotope": "23Na", "quadrupole_coupling_size_MHz": 1.03, "highest_NQR_line_MHz": 0.52}, "Pd": {"Vzz_1e21_V_per_m2": null}, "Np": {"Vzz_1e21_V_per_m2": null}, "S1": {"Vzz_1e21_V_per_m2": -1.94, "asymmetry": 0.45, "isotope": "33S", "quadrupole_coupling_size_MHz": 3.26, "highest_NQR_line_MHz": 1.68}, "S2": {"Vzz_1e21_V_per_m2": 4.71, "asymmetry": 0.74, "isotope": "33S", "quadrupole_coupling_size_MHz": 7.9, "highest_NQR_line_MHz": 4.29}, "S3": {"Vzz_1e21_V_per_m2": 4.88, "asymmetry": 0.01, "isotope": "33S", "quadrupole_coupling_size_MHz": 8.19, "highest_NQR_line_MHz": 4.09}}}, "ground_state": {"method": "r²SCAN", "program": "dft", "energy_above_hull_meV_per_atom": 56, "magnetic_order": "ferromagnetic"}, "notes_on_the_results": {"notes": ["In 10²¹ V/m², Vzz comes out as +4.17 (asymmetry 0.70) at Pd. That isn't given as a value, since it's what is left of large parts that cancel, on which our codes have disagreed.", "In 10²¹ V/m², Vzz comes out as +7.95 (asymmetry 0.31) at Np. That isn't given as a value, since the f shell may be partly filled, and this calculation can't be relied on for which of its orbitals are filled.", "At S1, S2 and S3, a coarser mesh of k-points may change the gradient by up to a quarter, or by 0.04 × 10²¹ V/m² where it is small."]}, "run_times": {"this_property": ["r²SCAN single point with electric field gradients (16 atoms, 576 k-points, spin-polarised): 11 min on 32 vCPUs (Intel Xeon).", "r²SCAN single point with electric field gradients (16 atoms, 240 k-points, spin-polarised): 10 min on 16 vCPUs (Intel Xeon).", "Together these used 8.6 vCPU-hours."]}}